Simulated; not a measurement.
{"formula": "EuNi2Sb2", "space_group": "I4/mmm", "property": "Mössbauer parameters", "of": {"nucleus": "121Sb"}, "method": {"name": "r²SCAN", "program": "dft", "known_error": "In our tests its isomer shifts missed 16 measured ones by 0.5 mm/s on average, and its quadrupole couplings missed 83 measured ones of various elements, three of them Sb's, by 10% in the median."}, "notes": ["The parameters are for atoms at rest. Velocities are for the γ ray of 37.13 keV. The coupling is eQVzz, for the ground level's tabulated quadrupole moment Q of −543 mb (Stone, IAEA, INDC(NDS)-0833, 2021).", "The hyperfine field rests on the calculated magnetic order, leaves out its orbital and dipolar parts, and isn't given as a value. At Sb in Pd₂MnSb it was 15% too large (Phys. Rev. C 13, OSTI 7362589).", "The isomer shift is against InSb, from the density at the nucleus by a straight line that is fitted to the measured shifts of 16 sites. In our tests that line put InSb itself at +0.47 mm/s, and not at zero. How well it ranks similar crystals hasn't been tested.", "Spin–orbit coupling is left out, which can move the gradients at and beside Eu and Sb. In our tests it moved some heavy elements' by next to nothing, and Bi's in Bi₂Se₃ by over half.", "The gradients are those of the magnetic state, whose order, uneven filling of the orbitals or slight distortion can give a site a gradient or an asymmetry that the structure's symmetry forbids.", "The remaining notes are on the crystal's structure and ground state.", "A real form can lie above another if it is made at high pressure or temperature. DFT can also misrank two forms, as r²SCAN puts rutile above anatase, and hcp Co above bcc.", "r²SCAN puts Eu's filled 4f levels too high, which narrows the gap of a compound of divalent Eu or closes it, and its volume can be 5% too small.", "r²SCAN can choose the wrong magnetic order in a metal."], "caution": "The crystal's structure or ground state is in some doubt; see the notes after the results.", "structure": {"cell": {"a": 4.378, "c": 10.713}, "sites": [["Eu", "2a", 0, 0, 0], ["Ni", "4d", 0, 0.5, 0.25], ["Sb", "4e", 0, 0, 0.3621]], "relaxed_in": "r²SCAN", "starting_structure": "a calculated one from the Materials Project"}, "values": {"sites": {"Sb": {"isomer_shift_mm_per_s": 1.46, "quadrupole_coupling_mm_per_s": -9.45, "Vzz_1e21_V_per_m2": 21.6, "asymmetry": 0, "Vzz_axis": "along c", "contact_hyperfine_field_T": null}}}, "ground_state": {"method": "r²SCAN", "program": "dft", "energy_above_hull_meV_per_atom": 24, "magnetic_order": "antiferromagnetic"}, "notes_on_the_results": {"notes": ["At Sb the calculation gives a contact hyperfine field of size 7.3 T.", "By Löwdin's projections, Sb's valence shell holds 1.54 s and 3.64 p electrons, of which the p orbital along the axis of Vzz holds 1.07 electrons, and the two across it 1.29 each on average. These counts move charge from anions to cations, so they compare only between sites with like neighbours, and to about 0.03 electron. In our tests such counts followed large changes of a gradient, but not always those of about 10%. In a few test crystals an s electron was worth about −19 mm/s of shift, and a p electron +1.", "The remaining notes are on the crystal's structure and ground state.", "The crystal lies 24 meV per atom above another structure of this formula, one built by analogy with a form of PrNi₂Sb₂, in space group P4/nmm.", "Spin–orbit coupling takes the ground state's density of states at the Fermi level from 0.56 to 0.68 per eV per atom."]}, "run_times": {"this_property": ["r²SCAN single point with electric field gradients, 2 runs (10 atoms, spin-polarised): 35 s (968 k-points) and 52 s (1,960 k-points) on 16 vCPUs (AMD EPYC).", "r²SCAN single point (10 atoms, 432 k-points, spin-polarised): 19 s on 16 vCPUs (AMD EPYC).", "Together these used 28 vCPU-minutes."]}}